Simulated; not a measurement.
{"title": "Ligand exchange on a hydrogen-ended face, on Ge(100)-(2×1), with one H on each dimer atom: ZrCl₄ binds at Ge–H and loses Cl as HCl", "sort": "ligand exchange on a hydrogen-ended face", "process": "Steps of this sort occur in a precursor's half-cycle of atomic layer deposition. These molecules and this surface are one of many combinations that were calculated for comparison, and need not be a working process.", "equation": "Ge–H* + ZrCl₄ → Ge–ZrCl₃* + HCl", "notation": "A star marks what is bound to the surface.", "surface": "Ge(100)-(2×1), with one H on each dimer atom", "molecules": ["ZrCl₄, zirconium tetrachloride", "HCl, hydrogen chloride"], "series": [{"series": "on several surfaces: ZrCl₄ binds at X–H and loses Cl as HCl", "what_changes": "the surface", "here": "Ge(100)-(2×1), with one H on each dimer atom"}, {"series": "on Ge(100)-(2×1), with one H on each dimer atom: MCl₄ binds at Ge–H and loses Cl as HCl", "what_changes": "the central atom M", "here": "Zr"}, {"series": "on Ge(100)-(2×1), with one H on each dimer atom: ZrL₄ binds at Ge–H and loses L as HL", "what_changes": "the ligand L", "here": "Cl"}], "method": {"slab": "The slab was cut from the bulk crystal, with 7 atomic layers and an H-capped back. The lowest 2 layers and their H are held. The cell has r²SCAN+rVV10's own lattice constants. For this record DFT relaxed all but the 32 held atoms of the slab's 80 (Ge₅₆H₂₄), in a periodic cell of 11.31 by 11.31 Å at 90° (1.28 nm²) that is 27.5 Å high.", "dft": "Plane-wave PAW DFT in our DFT code, with a cutoff of 510 eV (around which the plane waves fade out), a 2×2 mesh of k-points shifted from Γ by 0.5 and 0.5 of a step, Gaussian smearing of 0.01 eV and a dipole correction. Each gas is one molecule in a box, at the same cutoff. Structures were converged on r²SCAN+rVV10's own forces, to 0.03 eV/Å unless a doubt says otherwise, by our optimiser, in which a learned potential only chooses the next point. Each energy is then a single point with a search for lower electronic states, magnetic ones included. The values in HSE06-D3(BJ), rev-vdW-DF2, RPBE and ωB97M-V are such single points on r²SCAN+rVV10's structures, and not those methods' own minima or saddles. RPBE has no dispersion term, so can put a state that dispersion binds, as it does a large adsorbed molecule, far too high.", "search": "Paths were searched with the potential PET-MAD (PET-MAD-S 1.6, learned from r²SCAN without spin), with D3(BJ) added. From 2 choices of reacting atoms it relaxed 201 poses with the bonds half made, tried to climb from 13 of them to saddles, and drove the bonds from 20 other starts, and found 33 paths, repeats included. A second learned potential made 129 further searches for saddles and relaxed 200 poses of the adsorbed gas. 4 of the lowest paths were then tried in DFT. The record gives one that runs downhill from the gas if there is one, and otherwise the lowest, preferring those without side reactions. Each saddle has a negative curvature in DFT, and was followed down on both sides. A lower path, or another reaction altogether, may exist. Any barrier between the gas and the path's start wasn't searched for in DFT.", "zero_point_terms": "They are harmonic, from the vibrations of 11 atoms at and around the reacting bonds, with all the others held. Each is for r²SCAN+rVV10's own states, and needn't suit a method whose value is between others.", "warnings": "The optimiser's points go through the program's interface for dynamics, which can warn of a trajectory's energy whenever the search jumps to an unrelated structure. A real change of electronic state at a given structure shows against its single point, and is then listed as a doubt."}, "known_errors": ["This sort of step hasn't been checked against measurements. Where 17 of our saddles' energies from the gas were set against experiments, mostly for small molecules on silicon and metals, r²SCAN+rVV10 was off by 0.38 eV on average (70% of their mean size), and too low in 16. On the same structures the error was 0.30 eV (55%) in rev-vdW-DF2, 0.28 eV (51%) in RPBE.", "In 97 random steps of this kind, searched with one potential, a second search with twice the tries found a path more than 0.1 eV lower, or one with no barrier, in 16, where barriers averaged 0.9 eV. Three slower ones hadn't ended, and neither search can find a mechanism that wasn't among its routes.", "On our structures, mostly of non-metals, VASP's single points repeated 133 of r²SCAN+rVV10's barriers to 0.008 eV on average (1% of their mean size), and 159 reaction energies to 0.012 eV (1%). A finer k-mesh moved such values by under 0.01 eV on average (under 1%), and by 0.17 eV at most.", "Energies are electronic ones, extrapolated to no smearing, with no zero-point, thermal or entropy terms and no spin–orbit coupling. They hold for this slab and coverage, and the slab's size wasn't varied for this case."], "reacting_bonds": {"site_and_mechanism": "at a GeH bonded to three Ge, with that group's own hydrogen", "bonds_to_form": ["H74–Cl82", "Zr81–Ge50"], "bonds_to_break": ["Ge50–H74"], "bonds_free_to_break_or_stay": ["Zr81–Cl82"]}, "outcome": "One saddle was found on the path. The path's largest rise is from the path's start to the products apart.", "values": [{"quantity": "barrier", "definition": "The energy of the saddle less that of the path's start.", "eV": {"r²SCAN+rVV10": 1.41, "HSE06-D3(BJ)": 1.4, "rev-vdW-DF2": 1.33, "RPBE": 1.35, "ωB97M-V": 1.64}, "agreement": "The slab's 4 methods with dispersion span 0.31 eV, or 22% of r²SCAN+rVV10's value.", "zero_point_term_to_add_eV": {"r²SCAN+rVV10": -0.06}}, {"quantity": "saddle's energy from the gas", "definition": "The energy of the saddle less that of the reactants apart. It's negative where the saddle lies below the gas's level.", "eV": {"r²SCAN+rVV10": 0.84, "HSE06-D3(BJ)": 0.58, "rev-vdW-DF2": 0.85, "RPBE": 1.86, "ωB97M-V": 0.95}, "agreement": "The slab's 4 methods with dispersion agree on the sign, and span 0.37 eV, or 44% of r²SCAN+rVV10's value. RPBE, without dispersion, has the same sign as r²SCAN+rVV10.", "zero_point_term_to_add_eV": {"r²SCAN+rVV10": -0.05}}, {"quantity": "reverse barrier", "definition": "The energy of the saddle less that of the path's end.", "eV": {"r²SCAN+rVV10": 0.19, "HSE06-D3(BJ)": 0.21, "rev-vdW-DF2": 0.2, "RPBE": 0.23, "ωB97M-V": 0.28}, "agreement": "The slab's 4 methods with dispersion span 0.09 eV, or 47% of r²SCAN+rVV10's value.", "zero_point_term_to_add_eV": {"r²SCAN+rVV10": -0.07}}, {"quantity": "largest rise", "definition": "Each method's own largest rise from one state to a later one, between the reactants and the products, among the states that it calculated. In r²SCAN+rVV10 it's from the path's start to the products apart.", "eV": {"r²SCAN+rVV10": 1.65, "HSE06-D3(BJ)": 1.62, "rev-vdW-DF2": 1.51, "RPBE": 1.86, "ωB97M-V": 1.77}, "agreement": "The slab's 4 methods with dispersion span 0.26 eV, or 16% of r²SCAN+rVV10's value.", "zero_point_term_to_add_eV": {"r²SCAN+rVV10": -0.05}}, {"quantity": "adsorption energy", "definition": "The energy of the path's start less that of the reactants apart. It's negative where the gas binds, before it reacts. Only places near the reacting sites were searched.", "eV": {"r²SCAN+rVV10": -0.57, "HSE06-D3(BJ)": -0.81, "rev-vdW-DF2": -0.48, "RPBE": 0.51, "ωB97M-V": -0.69}, "agreement": "The slab's 4 methods with dispersion agree on the sign, and span 0.33 eV, or 58% of r²SCAN+rVV10's value. RPBE, without dispersion, has the opposite sign to r²SCAN+rVV10.", "zero_point_term_to_add_eV": {"r²SCAN+rVV10": 0.01}}, {"quantity": "reaction energy", "definition": "The energy of the products apart less that of the reactants apart. It's negative where the step releases energy. The surface after was relaxed from this path's end, and may not be in its lowest form.", "eV": {"r²SCAN+rVV10": 1.08, "HSE06-D3(BJ)": 0.8, "rev-vdW-DF2": 1.03, "RPBE": 1.47, "ωB97M-V": 1.08}, "agreement": "The slab's 4 methods with dispersion agree on the sign, and span 0.28 eV, or 26% of r²SCAN+rVV10's value. RPBE, without dispersion, has the same sign as r²SCAN+rVV10.", "zero_point_term_to_add_eV": {"r²SCAN+rVV10": -0.04}}, {"quantity": "reaction energy before anything leaves", "definition": "The energy of the path's end less that of the reactants apart.", "eV": {"r²SCAN+rVV10": 0.65, "HSE06-D3(BJ)": 0.37, "rev-vdW-DF2": 0.66, "RPBE": 1.63, "ωB97M-V": 0.67}, "agreement": "The slab's 4 methods with dispersion agree on the sign, and span 0.30 eV, or 46% of r²SCAN+rVV10's value. RPBE, without dispersion, has the same sign as r²SCAN+rVV10.", "zero_point_term_to_add_eV": {"r²SCAN+rVV10": 0.02}}, {"quantity": "desorption energy of what leaves", "definition": "The energy of the products apart less that of the path's end. It includes the surface's relaxation afterwards, and no barrier to it was searched for.", "eV": {"r²SCAN+rVV10": 0.43, "HSE06-D3(BJ)": 0.43, "rev-vdW-DF2": 0.37, "RPBE": -0.15, "ωB97M-V": 0.41}, "agreement": "The slab's 4 methods with dispersion agree on the sign, and span 0.06 eV, or 14% of r²SCAN+rVV10's value. RPBE, without dispersion, has the opposite sign to r²SCAN+rVV10.", "zero_point_term_to_add_eV": {"r²SCAN+rVV10": -0.05}}], "rate_constants": {"about": "log₁₀ of rates in s⁻¹ over one saddle at one site, by harmonic transition-state theory. Each takes its method's energies, and r²SCAN+rVV10's quantum vibrations of the atoms that the zero-point terms cover, with those under 50 cm⁻¹ raised to that. The spread is that of the methods with dispersion. It isn't the whole error, since tunnelling, other paths, anharmonic motion and the other atoms' entropy are left out. None is given where a barrier is too low for the theory, or from a molecule that the method binds by under 3kT. They haven't been checked against measurements, and aren't rates of growth or etching.", "tables": [{"of": "From the gas over the saddle. It's for a free site and an ideal gas at 1 Torr, and holds while adsorbed molecules mostly desorb again. None is given where they would mostly fill the site. The products lie above this saddle, so the whole step can be far slower.", "rates": [{"celsius": 100, "log10_per_second": {"r²SCAN+rVV10": -10.0, "HSE06-D3(BJ)": -6.6, "rev-vdW-DF2": -10.2, "RPBE": -23.8, "ωB97M-V": -11.5}, "spread_in_decades": 4.9}, {"celsius": 200, "log10_per_second": {"r²SCAN+rVV10": -7.5, "HSE06-D3(BJ)": -4.8, "rev-vdW-DF2": -7.7, "RPBE": -18.4, "ωB97M-V": -8.7}, "spread_in_decades": 3.9}, {"celsius": 300, "log10_per_second": {"r²SCAN+rVV10": -5.8, "HSE06-D3(BJ)": -3.6, "rev-vdW-DF2": -6.0, "RPBE": -14.8, "ωB97M-V": -6.8}, "spread_in_decades": 3.2}, {"celsius": 400, "log10_per_second": {"r²SCAN+rVV10": -4.7, "HSE06-D3(BJ)": -2.8, "rev-vdW-DF2": -4.8, "RPBE": -12.3, "ωB97M-V": -5.5}, "spread_in_decades": 2.7}]}, {"of": "From the path's start over the saddle. The molecule can desorb instead, so this doesn't rank gases by how readily they react. The products lie above this saddle, so the whole step can be far slower.", "rates": [{"celsius": 100, "log10_per_second": {"r²SCAN+rVV10": -5.5, "HSE06-D3(BJ)": -5.3, "rev-vdW-DF2": -4.4, "RPBE": null, "ωB97M-V": -8.6}, "spread_in_decades": 4.2}, {"celsius": 200, "log10_per_second": {"r²SCAN+rVV10": -1.5, "HSE06-D3(BJ)": -1.4, "rev-vdW-DF2": -0.7, "RPBE": null, "ωB97M-V": -4.0}, "spread_in_decades": 3.3}, {"celsius": 300, "log10_per_second": {"r²SCAN+rVV10": 1.0, "HSE06-D3(BJ)": 1.1, "rev-vdW-DF2": 1.7, "RPBE": null, "ωB97M-V": -1.0}, "spread_in_decades": 2.7}, {"celsius": 400, "log10_per_second": {"r²SCAN+rVV10": 2.8, "HSE06-D3(BJ)": 2.9, "rev-vdW-DF2": 3.4, "RPBE": null, "ωB97M-V": 1.1}, "spread_in_decades": 2.3}]}, {"of": "Backwards from the path's end over the saddle. The molecule can desorb instead, so this doesn't rank gases by how readily they react.", "rates": [{"celsius": 100, "log10_per_second": {"r²SCAN+rVV10": 11.0, "HSE06-D3(BJ)": 10.6, "rev-vdW-DF2": 10.9, "RPBE": null, "ωB97M-V": 9.7}, "spread_in_decades": 1.3}, {"celsius": 200, "log10_per_second": {"r²SCAN+rVV10": 11.4, "HSE06-D3(BJ)": 11.1, "rev-vdW-DF2": 11.3, "RPBE": null, "ωB97M-V": 10.4}, "spread_in_decades": 1.0}, {"celsius": 300, "log10_per_second": {"r²SCAN+rVV10": 11.6, "HSE06-D3(BJ)": 11.4, "rev-vdW-DF2": 11.6, "RPBE": null, "ωB97M-V": 10.8}, "spread_in_decades": 0.8}, {"celsius": 400, "log10_per_second": {"r²SCAN+rVV10": 11.8, "HSE06-D3(BJ)": 11.6, "rev-vdW-DF2": 11.8, "RPBE": null, "ωB97M-V": 11.1}, "spread_in_decades": 0.7}]}]}, "notes": ["A separate search over sites and conformers found no product of this equation alone that lies more than 0.05 eV below this path's."], "states": {"about": "All of these are r²SCAN+rVV10's, unless a key names another method. An atom's number is its place in the cell, and a bonded neighbour is any atom within about 1.3 times the sum of the covalent radii, which at a saddle can be a mere contact. Energies count from the surface before the step, with any arriving gas far away. An imaginary wavenumber is from DFT's curvature along a direction that the optimiser's model gave, so its size is a lower limit. Stiff vibrations are the harmonic ones above 1300 cm⁻¹, of the atoms around the reacting bonds alone. Bader's charges are left out where their basins were doubtful, and on a slab with covalent bonds between like atoms, where their signs can mislead. Löwdin's are on another scale, and are too positive by the electrons that their orbitals miss, as their mean shows. A slab's gap and edges are those of the whole thin slab at its k-points, surface states and underside included, so they aren't the material's own. Those points omit Γ, so they can overstate even the slab's gap, and serve only to compare states. Where a molecule has no bound empty level, its LUMO is a state of its box. The dipole is the whole cell's, and is positive where its positive end is on top.", "in_order": [{"state": "the surface before the step", "is": "a minimum", "lengths_Å": {"Ge50–H74": 1.54}, "stiff_vibrations_per_cm": [2048, 2056], "bonded_neighbours_Å": {"Ge50": "H74 1.54, Ge42 2.45, Ge47 2.45, Ge53 2.50", "H74": "Ge50 1.54"}, "loewdin_charges_e": {"Ge50": 0.1, "H74": -0.02, "mean of all atoms": 0.03}, "gap_eV": {"r²SCAN+rVV10": 1.39, "HSE06-D3(BJ)": 1.79}, "band_edges_from_the_vacuum_eV": {"r²SCAN+rVV10": {"highest_filled": -4.93, "lowest_empty": -3.54}, "HSE06-D3(BJ)": {"highest_filled": -5.11, "lowest_empty": -3.32}}, "dipole_e_Å": -0.01}, {"state": "the arriving gas", "is": "a molecule of ZrCl₄", "lengths_Å": {"Zr81–Cl82": 2.32}, "bonded_neighbours_Å": {"Zr81": "Cl82 2.32, Cl83 2.32, Cl85 2.32, Cl84 2.32", "Cl82": "Zr81 2.32"}, "loewdin_charges_e": {"Zr81": 1.23, "Cl82": -0.27, "mean of all atoms": 0.03}, "homo_lumo_gap_eV": {"r²SCAN+rVV10": 5.3, "HSE06-D3(BJ)": 6.2}}, {"state": "the path's start", "is": "a minimum", "energy_eV": -0.57, "lengths_Å": {"H74–Cl82": 2.99, "Zr81–Ge50": 3.8, "Ge50–H74": 1.57, "Zr81–Cl82": 2.35}, "stiff_vibrations_per_cm": [1899, 2060], "bonded_neighbours_Å": {"Ge50": "H74 1.57, Ge47 2.44, Ge42 2.44, Ge53 2.50", "H74": "Ge50 1.57, Zr81 2.35", "Zr81": "Cl85 2.33, Cl84 2.33, Cl82 2.35, Cl83 2.35, H74 2.35", "Cl82": "Zr81 2.35"}, "loewdin_charges_e": {"Ge50": 0.14, "H74": -0.12, "Zr81": 1.19, "Cl82": -0.28, "mean of all atoms": 0.03}, "gap_eV": {"r²SCAN+rVV10": 1.39, "HSE06-D3(BJ)": 1.79}, "dipole_e_Å": -0.28, "other_bonds_since_the_reactants": "H74–Zr81 formed"}, {"state": "the saddle", "is": "a saddle", "energy_eV": 0.84, "lengths_Å": {"H74–Cl82": 1.4, "Zr81–Ge50": 2.81, "Ge50–H74": 2.12, "Zr81–Cl82": 2.75}, "angles_deg": {"Ge50–H74–Cl82": 158, "Zr81–Cl82–H74": 65, "H74–Ge50–Zr81": 59, "Cl82–Zr81–Ge50": 77}, "imaginary_wavenumber_per_cm": 194, "stiff_vibrations_per_cm": [1633, 2061], "bonded_neighbours_Å": {"Ge50": "Ge42 2.48, Ge47 2.49, Ge53 2.51, Zr81 2.81", "H74": "Cl82 1.40", "Zr81": "Cl85 2.34, Cl83 2.34, Cl84 2.34, Cl82 2.75, Ge50 2.81", "Cl82": "H74 1.40, Zr81 2.75"}, "loewdin_charges_e": {"Ge50": -0.25, "H74": 0.19, "Zr81": 1.14, "Cl82": -0.13, "mean of all atoms": 0.03}, "gap_eV": {"r²SCAN+rVV10": 1.35, "HSE06-D3(BJ)": 1.75}, "dipole_e_Å": -0.27}, {"state": "the path's end", "is": "a minimum", "energy_eV": 0.65, "lengths_Å": {"H74–Cl82": 1.33, "Zr81–Ge50": 2.72, "Ge50–H74": 3.66, "Zr81–Cl82": 2.86}, "stiff_vibrations_per_cm": [2054, 2297], "bonded_neighbours_Å": {"Ge50": "Ge47 2.46, Ge42 2.47, Ge53 2.52, Zr81 2.72", "H74": "Cl82 1.33", "Zr81": "Cl84 2.33, Cl85 2.35, Cl83 2.35, Cl82 2.86, Ge50 2.72", "Cl82": "H74 1.33, Zr81 2.86"}, "loewdin_charges_e": {"Ge50": -0.23, "H74": 0.25, "Zr81": 1.12, "Cl82": -0.09, "mean of all atoms": 0.03}, "gap_eV": {"r²SCAN+rVV10": 1.34, "HSE06-D3(BJ)": 1.74}, "dipole_e_Å": -0.21}, {"state": "the surface after the step", "is": "a minimum", "lengths_Å": {"Zr81–Ge50": 2.67}, "stiff_vibrations_per_cm": [2014], "bonded_neighbours_Å": {"Ge50": "Ge42 2.46, Ge47 2.46, Ge53 2.54, Zr81 2.67", "Zr81": "Cl83 2.32, Cl85 2.33, Cl84 2.34, Ge50 2.67"}, "loewdin_charges_e": {"Ge50": -0.23, "Zr81": 1.13, "mean of all atoms": 0.03}, "gap_eV": {"r²SCAN+rVV10": 1.28, "HSE06-D3(BJ)": 1.68}, "band_edges_from_the_vacuum_eV": {"r²SCAN+rVV10": {"highest_filled": -5.14, "lowest_empty": -3.86}, "HSE06-D3(BJ)": {"highest_filled": -5.32, "lowest_empty": -3.64}}, "dipole_e_Å": -0.15}, {"state": "the leaving gas", "is": "a molecule of HCl", "lengths_Å": {"H74–Cl82": 1.28}, "stiff_vibrations_per_cm": [2972], "bonded_neighbours_Å": {"H74": "Cl82 1.28", "Cl82": "H74 1.28"}, "loewdin_charges_e": {"H74": 0.28, "Cl82": -0.19, "mean of all atoms": 0.05}, "homo_lumo_gap_eV": {"r²SCAN+rVV10": 7.77, "HSE06-D3(BJ)": 8.29}}]}, "structures": {"about": "Positions in Å of the reacting groups and the atoms that hold them, with the vacuum along +z. The slab is periodic in its plane, so two bonded atoms may be printed a cell apart. The minima and saddles are r²SCAN+rVV10's.", "the path's start": "Ge42 7.13 6.97 14.00; Ge47 10.00 9.84 14.00; Ge50 9.04 7.94 15.19; Ge53 10.80 6.17 15.26; H74 8.67 8.30 16.67; Zr81 7.44 9.55 18.24; Cl82 8.56 11.26 17.07; Cl83 5.72 8.41 17.12; Cl84 8.86 8.18 19.49; Cl85 6.29 10.74 19.88", "the saddle": "Ge42 7.16 7.00 14.03; Ge47 10.00 9.80 13.97; Ge50 9.04 7.96 15.34; Ge53 10.82 6.19 15.26; H74 8.78 9.87 16.21; Zr81 8.11 8.23 17.98; Cl82 8.32 10.83 17.11; Cl83 5.79 8.55 18.09; Cl84 8.32 5.91 18.19; Cl85 9.50 8.92 19.73", "the path's end": "Ge42 7.17 7.00 14.01; Ge47 9.96 9.78 13.97; Ge50 9.00 7.98 15.35; Ge53 10.78 6.20 15.25; H74 9.91 11.15 16.96; Zr81 8.49 8.33 17.99; Cl82 8.62 11.10 17.25; Cl83 6.30 9.05 18.47; Cl84 8.34 6.04 18.37; Cl85 10.47 8.91 19.12"}, "run_times": ["search for the step's paths with the learned potential PET-MAD and D3(BJ) (85 atoms): 971 s on 16 vCPUs (AMD EPYC).", "first guesses at the step's saddles with the learned potential PET-MAD and D3(BJ) (85 atoms): 228 s on 16 vCPUs (AMD EPYC).", "searches for saddles and their ends with a learned potential, and not DFT, 3 runs (85 atoms): 13 to 79 s each on one shared H100.", "turning groups about their bonds, with no energies: 3 s on 4 vCPUs (Intel Xeon).", "relaxations with a learned potential, and not DFT, 2 runs (83 to 85 atoms): 18 to 19 s each on one shared H100.", "checks of the proposed structures with the learned potential PET-MAD and D3(BJ), 2 runs (85 atoms): 33 to 50 s each on 8 vCPUs (Intel Xeon).", "r²SCAN+rVV10 relaxation in our DFT code, with the learned potential PET-MAD choosing the steps, 9 runs (80 to 85 atoms): 43 to 254 s each on 16 vCPUs (AMD EPYC, Intel Xeon).", "r²SCAN+rVV10 single point in our DFT code, with a search for lower electronic states, 12 runs (80 to 85 atoms): 160 to 509 s each on 16 vCPUs (AMD EPYC, Intel Xeon).", "r²SCAN+rVV10 relaxation of a molecule in our DFT code, with the learned potential PET-MAD choosing the steps, 2 runs (2 to 5 atoms): 17 to 25 s each on 8 vCPUs (AMD EPYC, Intel Xeon).", "r²SCAN+rVV10 single point of a molecule in our DFT code, with a search for lower electronic states, 2 runs (2 to 5 atoms): 22 to 27 s each on 8 vCPUs (AMD EPYC, Intel Xeon).", "r²SCAN+rVV10 search for saddles and their ends in our DFT code, with the learned potential PET-MAD choosing the steps (85 atoms): 2,784 s on 16 vCPUs (Intel Xeon).", "search for the lowest product with the learned potential PET-MAD and D3(BJ) (85 atoms): 136 s on 16 vCPUs (AMD EPYC).", "rev-vdW-DF2 single point of a molecule in our DFT code, with a search for lower electronic states, 2 runs (2 to 5 atoms): 25 s each on 8 vCPUs (AMD EPYC, Intel Xeon).", "RPBE single point of a molecule in our DFT code, with a search for lower electronic states, 2 runs (2 to 5 atoms): 13 to 14 s each on 8 vCPUs (AMD EPYC, Intel Xeon).", "HSE06-D3(BJ) single point of a molecule in our DFT code, with a search for lower electronic states, 2 runs (2 to 5 atoms): 23 to 25 s each on 8 vCPUs (AMD EPYC, Intel Xeon).", "ωB97M-V single point of a molecule in our DFT code, with a search for lower electronic states, 2 runs (2 to 5 atoms): 55 to 65 s each on 8 vCPUs (AMD EPYC, Intel Xeon).", "rev-vdW-DF2 single point in our DFT code, with a search for lower electronic states (80 atoms): 61 s on 16 vCPUs (AMD EPYC).", "RPBE single point in our DFT code, with a search for lower electronic states (80 atoms): 61 s on 16 vCPUs (AMD EPYC).", "HSE06-D3(BJ) single point in our DFT code, with a search for lower electronic states (80 atoms): 19 s on one H200.", "ωB97M-V single point in our DFT code, with a search for lower electronic states (80 atoms): 48 s on one H200.", "rev-vdW-DF2 single points on 4 structures in our DFT code, with a search for lower electronic states (85 atoms): 1,155 s on 16 vCPUs (Intel Xeon).", "RPBE single points on 4 structures in our DFT code, with a search for lower electronic states (85 atoms): 270 s on 16 vCPUs (AMD EPYC).", "HSE06-D3(BJ) single points on 4 structures in our DFT code, with a search for lower electronic states (85 atoms): 3,054 s on 16 vCPUs (AMD EPYC).", "ωB97M-V single points on 4 structures in our DFT code, with a search for lower electronic states (85 atoms): 34,661 s on 16 vCPUs (Intel Xeon).", "r²SCAN+rVV10 force constants by finite differences in our DFT code, 5 runs (80 to 85 atoms): 410 to 2,749 s each on 16 vCPUs (AMD EPYC, Intel Xeon).", "r²SCAN+rVV10 force constants by finite differences in our DFT code, 2 runs (2 to 5 atoms): 56 to 104 s each on 8 vCPUs (AMD EPYC, Intel Xeon)."]}